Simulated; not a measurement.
{"formula": "Na6CeO5", "space_group": "I4mm", "property": "lattice thermal conductivity", "of": {"temperature_K": 600}, "method": {"name": "the phonons' Boltzmann equation with three-phonon, four-phonon and isotope scattering, and wave-like tunnelling between branches, on forces from r²SCAN", "program": "The DFT code, phono3py 4.13 and FourPhonon 1.3, with our own scripts for the force constants", "known_error": "In our tests near 300 K, some in PBEsol, crystals that were too anharmonic for this method or had imaginary modes came out at 0.3 to 4 times the measured value."}, "notes": ["The crystal is taken as perfectly ordered, and any mixing of its elements on one kind of site, as in a solid solution, would usually lower the conductivity, and greatly if their masses differ widely.", "An element's sites are numbered in the order in which the structure lists them.", "Wavevectors q are in the reciprocal axes of the conventional cell.", "The remaining notes are on the crystal's structure and ground state.", "The gap in r²SCAN is typically 20 to 30% too narrow, by our tests."], "caution": "Some of these results are doubtful; see the notes after them.", "values": {"conductivity_W_per_m_K": null}, "structure": {"cell": {"a": 7.877, "c": 5.467}, "sites": [["Na", "4b", 0, 0.5, 0], ["Na", "8c", 0.198, 0.198, 0.0981], ["Ce", "2a", 0, 0, 0.6581], ["O", "2a", 0, 0, 0.253], ["O", "8d", 0.2731, 0, 0.7565]], "relaxed_in": "r²SCAN", "starting_structure": "a calculated one, made by putting other elements into a structure from the Materials Project or the Crystallography Open Database and relaxing it with the learned potential PET-OMat"}, "ground_state": {"method": "r²SCAN", "program": "dft", "energy_above_hull_meV_per_atom": 5, "magnetic_order": "none"}, "notes_on_the_results": {"notes": ["The conductivity isn't settled, since at 600 K the calculated widths of its phonons are on average 16.1% of their frequencies, counting none as over 100%, and we trust this perturbation theory only up to 8%. Without four-phonon scattering, whose calculated rates are unsure once they are so high, the mean width would be 10.0%. The fitted force constants give no imaginary phonon.", "The solution itself came to 1.45 W/(m K), as a mean over directions. That and the figures below may be far off, and count as no values. In our tests, crystals that were too anharmonic mostly came out at 0.4 to 0.9 times their measured conductivities, but CuI at 4 times. The force constants were fitted to the forces in 118 randomly displaced supercells, with Born charges found by perturbation theory with r²SCAN.", "By direction, the solution came to 1.42 W/(m K) in the plane of a and b, and 1.52 along c.", "The heat capacity is 2.83 MJ/(m³ K). In displacements as large as classical thermal motion's, the cubic forces are 27% of the harmonic ones. The strongest bonds set that figure, which says little of a loosely held atom. Over all the modes, most of which carry little heat, the phonons' widths are on average 16.1% of their frequencies, and would be 10.0% without four-phonon scattering. Four-phonon collisions make 21% of the scattering of those that carry the heat.", "Half of the heat is carried by phonons below 60 cm⁻¹, and nine tenths below 296, in a spectrum that reaches 602. Half is carried by free paths of over 5.9 nm, in modes that hold 0.68% of the heat capacity. Half is carried by phonons that are faster than 2.9 km/s, and half by those that live longer than 1.7 ps. These medians follow whichever modes still carry the heat, so more scattering can raise them.", "By frequency, in steps of 50 cm⁻¹ from zero, the shares of the heat are 42, 31, 6, 4, 4, 4, 2, 0, 2 and 2%, with 3% above 500. By branch, counted from the lowest at each wavevector, the first 6 carry 25, 24, 25, 2, 1 and 1%, and the other 30 together 22%.", "These are the 8 modes with the largest shares of the heat on this mesh of 882 wavevectors, each with its number of equivalent wavevectors, its frequency, speed and lifetime, and their joint share: branch 2 at q = (1/7, 0, 0), ×4, 22 cm⁻¹, 3.7 km/s, 13 ps, 4.4%; branch 3 at q = (1/7, 0, 0), ×4, 34 cm⁻¹, 5.6 km/s, 5.8 ps, 4.4%; branch 1 at q = (1/7, 0, 1/9), ×8, 25 cm⁻¹, 2.8 km/s, 10 ps, 3.5%; branch 3 at q = (1/7, 0, 1/9), ×8, 49 cm⁻¹, 5.3 km/s, 2.5 ps, 3.1%; branch 2 at q = (1/7, 0, 1/9), ×8, 30 cm⁻¹, 3.3 km/s, 5.7 ps, 2.8%; branch 1 at q = (1/7, 0, 0), ×4, 19 cm⁻¹, 3.1 km/s, 11 ps, 2.6%; branch 1 at q = (1/7, 1/7, 1/9), ×8, 31 cm⁻¹, 2.8 km/s, 7.5 ps, 2.4%; branch 3 at q = (1/7, 1/7, 1/9), ×8, 62 cm⁻¹, 5.4 km/s, 1.9 ps, 2.3%. The modes nearest Γ also stand for the longer waves that the mesh misses, so their shares, and those of the lowest frequencies, depend on the mesh. The four-phonon rates are sampled at random, so the lifetime and share of a mode that is scattered mostly that way can be far off.", "It would be 17% higher without four-phonon scattering, the same with one isotope of each element, and the same by relaxation times, which treat every collision as resisting the flow. Tunnelling between modes gives 46% of it, or 0.66 W/(m K), which is left out of the shares of the heat above. Our own correction for the longest sound waves, which phono3py's mesh samples poorly, gives 7% of the conductivity. In grains of 100 nm, whose walls scatter every phonon, it is 1.37 W/(m K), or 94% as much. That includes 0.66 W/(m K) of tunnelling, which was calculated again with the walls' scattering added to the modes' widths. Of the heat in those grains, tunnelling aside, half is carried below 65 cm⁻¹ and nine tenths below 330, and the lowest three branches carry 71%. With tunnelling, the conductivity within such a grain is 1.33 W/(m K) along a, 1.33 along b and 1.44 along c. Tunnelling isn't calculated again for the mean values without four-phonon scattering and with one isotope of each element, but is held at 0.66 W/(m K).", "By the fitted force constants, the lowest optical mode at Γ is 86 cm⁻¹, moving the atoms mostly perpendicular to c, with 99% of its kinetic energy on O (99% on O2); and the lowest mode of the waves that double the cell, at q = (1/2, 0, 1/2), is 70 cm⁻¹, with 70% of its kinetic energy on Ce, 15% on Na (12% on Na2) and 14% on O. A mode can be low because its atoms are heavy, so these shares needn't show which atom is held most loosely.", "At 600 K its phonons are strongly damped. Heat then also shifts their frequencies, which is left out, and can change the value by a third or more.", "A separate calculation of its harmonic spectrum, by frozen waves, found no imaginary mode at its own wavevectors."]}, "run_times": {"this_property": ["Drawing of randomly displaced supercells: 2 s on 4 vCPUs (AMD EPYC).", "r²SCAN single point, 92 runs: from 5 s (36 atoms, 4 k-points) to 16 s (48 atoms, 2×2×2 k-mesh) on 4 vCPUs (AMD EPYC), summing to 15 min.", "r²SCAN single point, 30 runs (60 atoms): from 5 s to 13 s (both of those: 6 k-points) on 16 vCPUs, summing to 3.7 min.", "r²SCAN DFPT permittivity and Born charges with their ground state (12 atoms, 96 k-points, 384-point k-mesh for the field's response in a reduced basis, 640-point k-mesh for the sum of the electric susceptibility): 58 s on 16 vCPUs (AMD EPYC).", "phono3py and FourPhonon, phonon Boltzmann transport with three-phonon scattering and randomly sampled four-phonon processes, after a fit of force constants to given forces (12 atoms, 882 three-phonon q-points): 4.9 min on 16 vCPUs (AMD EPYC).", "Together these used 3.5 vCPU-hours."]}}